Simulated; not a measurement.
{"formula": "CsCrF4", "space_group": "P-62m", "property": "effective masses", "method": {"name": "r²SCAN+U without spin–orbit coupling or phonons, as the bare bands' conductivity masses, averaged over each edge's carriers at 300 K", "program": "The DFT code and BoltzTraP2 26.3.1"}, "notes": ["A carrier's mass is the harmonic mean over directions.", "The distance to the next band is the least at one k-point, among the states within 0.1 eV of the edge.", "The masses are averaged over magnetic domains.", "The moments are held in their order, which a real crystal may have lost at 300 K. Another order, even of nearly the same energy, can halve or double a heavy mass.", "Values are capped at 50 mₑ. A heavier mass is only rough, and the interpolation's noise can make it far too light.", "These masses can depend strongly on the U, and with the same U two codes differed by a quarter in one of our tests. Real carriers in such a crystal may hop as small polarons, which are left out.", "The remaining notes are on the crystal's structure and ground state.", "In our tests on five chlorides and bromides, the gap in r²SCAN with a U was up to 1.5 eV too narrow. We have tested no fluoride, whose gap may be several eV too narrow.", "r²SCAN+U can choose the wrong magnetic order, or give one to a crystal that really has none."], "caution": "Some of these results are doubtful; see the notes after them.", "structure": {"cell": {"a": 9.609, "c": 3.881}, "sites": [["Cs", "3f", 0.4272, 0, 0], ["Cr", "3g", 0.7746, 0, 0.5], ["F", "3f", 0.7785, 0, 0], ["F", "3g", 0.1676, 0, 0.5], ["F", "6k", 0.1613, 0.7219, 0.5]], "relaxed_in": "r²SCAN+U (U = 1 eV on Cr)", "starting_structure": "a measured one from the Crystallography Open Database"}, "values": {"electron_mass_mₑ": 1.7, "electron_masses_by_direction_mₑ": {"in the ab plane": 50, "along c": 0.58}, "electron_density_of_states_mass_mₑ": 4.2, "effective_density_of_conduction_states_at_300_K_per_cm3": 2.1e+20, "distance_to_the_next_conduction_band_of_its_spin_eV": 0.08, "hole_mass_mₑ": "over 50", "hole_masses_by_direction_mₑ": {"in the ab plane": "over 50", "along c": "over 50"}, "hole_density_of_states_mass_mₑ": 22, "effective_density_of_valence_states_at_300_K_per_cm3": 2.6e+21, "distance_to_the_next_valence_band_of_its_spin_eV": 0.09}, "ground_state": {"method": "r²SCAN+U", "program": "dft", "energy_above_hull_meV_per_atom": 0, "magnetic_order": "antiferromagnetic"}, "notes_on_the_results": {"notes": ["Holes: 710 mₑ in the ab plane and 920 along c, with a harmonic mean of 770. Their density-of-states mass, with all bands and valleys, is 22.3 mₑ. At the edge's own wavevector, the next band of its spin lies 0.11 eV lower. Among the states within 0.1 eV of the edge, that vertical distance falls to about 0.09 eV.", "The magnetic cell is twice as large as the crystal's primitive cell. That folds the bands, so the next band can be the same one, brought from another wavevector.", "The remaining notes are on the crystal's structure and ground state.", "In its magnetic order, a distortion shifts atoms by up to 0.01 Å, which is averaged out in the structure that is given."], "on_the_method": {"known_error": "We have no test on magnets or on bands as narrow as its holes', whose masses depend strongly on the functional and the U, and whose real carriers often hop as small polarons."}}, "run_times": {"this_property": ["r²SCAN+U single point with band energies, 6 runs (36 atoms, 80 k-points, spin-polarised): from 37 s (bands at 1 k-point) to 6.5 min (bands at 320 k-points) on 16 vCPUs (AMD EPYC), summing to 19 min.", "BoltzTraP2, band interpolation and Boltzmann transport (36 atoms, 24 bands, 312 irreducible k-points): 5 s on 4 vCPUs (Intel Xeon).", "Together these used 5.1 vCPU-hours."]}}